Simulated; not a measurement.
{"formula": "Sr5Ta4O15", "space_group": "P-3m1", "property": "spin–orbit splittings at the band edges", "method": {"name": "r²SCAN with spin–orbit coupling", "program": "dft", "known_error": "In our tests on 11 semiconductors with no atom heavier than tellurium, r²SCAN's split-off energies were typically 5% under the measured ones (in Carrier and Wei, arXiv:cond-mat/0403409), while its gaps are usually too narrow, and its spin splittings have had only one test against measurement (Sakano et al., arXiv:1205.3005)."}, "notes": ["The bands, and so the gap, were made self-consistent with spin–orbit coupling, with no atom moved.", "The crystal has an inversion, which with time reversal keeps every level twofold, so no band's spins are split.", "The remaining notes are on the crystal's structure and ground state.", "In a wide-gap oxide of Ti, V, Nb, Ta, Mo or W, the gap in r²SCAN is typically 0 to 15% below the measured edge of absorption, by our tests.", "With spin–orbit coupling a gap in r²SCAN is usually too narrow, so it needn't be nearer the real one than the gap without."], "caution": "The crystal's structure or ground state is in some doubt; see the notes after the results.", "structure": {"cell": {"a": 5.661, "c": 11.536}, "sites": [["Sr", "1a", 0, 0, 0], ["Sr", "2d", "1/3", "2/3", 0.2219], ["Sr", "2d", "1/3", "2/3", 0.5599], ["Ta", "2c", 0, 0, 0.318], ["Ta", "2d", "1/3", "2/3", 0.8952], ["O", "3e", 0.5, 0, 0], ["O", "6i", 0.1651, 0.8349, 0.8073], ["O", "6i", 0.1687, 0.8313, 0.3909]], "relaxed_in": "r²SCAN", "starting_structure": "a calculated one from the Materials Project"}, "values": {"r²SCAN_gap_without_the_coupling_eV": 3.56, "r²SCAN_gap_with_the_coupling_eV": 3.45, "valence_top_at": "A", "conduction_bottom_at": "Γ", "valence_spin_splitting_meV": 0, "valence_spin_splitting_coefficient_α_eV_Å": 0, "conduction_split_off_energy_eV": 0.35, "conduction_spin_splitting_meV": 0, "conduction_spin_splitting_coefficient_α_eV_Å": 0}, "measured": ["Measured: band gap 4.75 eV (hexagonal, powder).", "Measured: band gap 4.51 eV (powder, optical absorption)."], "ground_state": {"method": "r²SCAN", "program": "dft", "energy_above_hull_meV_per_atom": 14, "magnetic_order": "none"}, "notes_on_the_results": {"notes": ["Without the coupling, the conduction edge at Γ has three levels within 121 meV. With it, the second pair of levels there lies 145 meV higher than the first, and the third 436 meV higher. That fits one threefold level which the crystal field has split, with a split-off energy of 351 meV, though the levels' orbitals weren't examined.", "Without the coupling, the valence edge isn't a threefold level that lies clear of the other bands, so it gets no split-off energy.", "The remaining notes are on the crystal's structure and ground state.", "The crystal lies 14 meV per atom above another structure of this formula, one from the Materials Project in space group P-3c1."]}, "run_times": {"this_property": ["r²SCAN+SOC single point with band energies (24 atoms, 36 k-points, with a search for the band edges): 6.4 min on 16 vCPUs (AMD EPYC)."]}}